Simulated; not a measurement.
{"subject": "Diffusion of Rh along the coincidence interface of Ir(111) with O-terminated α-quartz SiO2(0001)", "series": ["Solutes and the host's own atoms diffusing along the coincidence interface of Ir(111) with O-terminated α-quartz SiO2(0001), in which the moving element changes", "Diffusion of Rh along interfaces of Ir (fcc), in which the liner or cap changes"], "method": "Plane-wave PAW r²SCAN, at a cutoff of 570 eV, with no spin–orbit coupling, zero-point energy, tunnelling or entropy. The periodic cell has 146 sites and one defect, 9.8 Å from its images. Its size is fixed, as are the atoms at its second interface, 12.7 Å away through the Ir and 11.2 Å on the other side. The perfect crystal's cell has 108 sites, and meshes that are about as dense. A learned potential proposed the defect's forms and the hops between them, some of several atoms at once, from 4.5 Å into the Ir, where heights are negative, to 1.0 Å beyond the interface. The guest wasn't tried on the sites of the SiO2 or inside that, where it may lie lower. An optimiser of ours then relaxed on r²SCAN's forces the forms that might be lowest, and the forms and saddles of the lowest routes, aiming at 0.03 eV/Å, on 6 k-points and with a Gaussian smearing of 0.25 eV. Those runs had no spin. It passed by those of the host's hops that the potential, corrected by the case's DFT results, put about 0.3 eV or more under their route's top. Hops in which atoms pass from site to site in a ring round the cell were left out. Each relaxed hop was traced from end to end, in steps that move no atom by more than about 1 Å, so a short one may have no points but its ends and its top. No frequencies were calculated. Each energy is a single point on 31 k-points, with a search for lower electronic states, extrapolated from a smearing of 0.15 eV. There the program solves a few k-points and interpolates to the rest, and the search's trials take a coarser mesh. The other methods are such single points on r²SCAN's deciding structures, on 31 k-points, scaled to their own volume of Ir: PBEsol (510 eV, lengths × 0.9959) and RPBE (510 eV, lengths × 1.011). Lengths, charges and moments are r²SCAN's. A route is a chain of hops that carries Rh on without end, at least partly along the named direction, and its migration barrier is its highest point over that defect's lowest form. A guest and its vacancy or extra atom travel together, within about half the cell's width, so routes on which they part are left out. Each activation energy counts from the lowest state in its own cell, so where the interface binds the mover it can have a higher one than the crystal and still carry more. An activation energy adds the cost of forming that defect from the lowest state of Rh in the same cell, with the host's atoms taken from or given to the perfect crystal.", "known_errors": "In random cases without a gap, a second search, twice as hard and on another potential, changed the easiest direction's value by 0.03 eV on average (2% of the mean value), and by over 0.1 eV in 4 of 32, and the other direction's by 0.02 eV on average (1% of the mean value), and by over 0.1 eV in 3 of 32. In tests, mostly of metals' grain boundaries, a new search in a cell of about twice the area changed the easiest direction's value by 0.15 eV on average (8% of the mean value), and by over 0.1 eV in 7 of 12, and the other direction's by 0.13 eV on average (6% of the mean value), and by over 0.1 eV in 3 of 11. One ordered boundary or interface at 0 K isn't a real one, which is more disordered and has many routes.", "lab_check": "This sort missed its lab check, of activation energies along wires' interfaces. Differences between liners or caps were off by 0.39 eV, or 128% of their measured size. Real liners and caps are often amorphous, and ours are crystals.", "clean_interface": {"method": "r²SCAN", "surface_cells_of_wire_and_partner": [13, 4], "angle_between_their_shortest_lattice_vectors_deg": 13.9, "wire_strain_percent": 0, "partner_principal_strains_percent": [-0.4, -0.4], "wire_thickness_A": 12.7, "partner_thickness_A": 11.1, "wire_atoms_in_a_full_layer": 13, "wire_atoms_added_at_the_interface": 0, "wires_outer_layers": [{"atoms": 13, "spacing_from_the_partners_first_layer_A": 1.86}], "pairs_across_the_interface": {"Ir-O": {"shortest_A": 1.94, "within_2.48_A": {"pairs_per_nm2": 14.4, "mean_A": 2.1}}, "Ir-Si": {"shortest_A": 3.01, "within_3.02_A": {"pairs_per_nm2": 1.2, "mean_A": 3.01}}}, "work_of_parting_one_layer_within_the_wire_J_m2": 5.17, "partner": "Every layer of it has distorted, by 0.25 to 0.74 Å.", "found_by": "learned potentials' searches over translations and the number of the wire's atoms, with the lowest forms relaxed in r²SCAN. The orientation and termination were chosen, and the interface was kept sharp."}, "doubts": ["Some of these results are doubtful; see the notes after them."], "in_the_perfect_crystal": [{"defect": "Rh on a site", "searched": {"PET-MAD": {"starts": 5, "forms": 1}, "r²SCAN": {"forms": 1}}, "forms": [{"form": "A", "Rh": {"neighbours_A": {"Ir": [2.72, 2.72, 2.72, 2.72, 2.72, 2.72, 2.72, 2.72, 2.72, 2.72, 2.72, 2.72]}, "next_atom_beyond_those_A": 3.84, "Voronoi_volume_A3": 14.2, "from_the_nearest_Ir_site_A": 0.0, "Bader_charge_e": 0.13}, "over_the_lowest_form_eV": {"r²SCAN": 0.0}}], "lowest_form_over_the_lowest_state_of_Rh_here_eV": {"r²SCAN": 0.0, "PBEsol": 0.0, "RPBE": 0.0}}, {"defect": "Rh in place of Ir, with one Ir vacancy", "searched": {"PET-MAD": {"starts": 20, "forms": 6, "paths": 17}, "r²SCAN": {"forms": 8, "paths": 2, "further_tops_looked_at": 3}}, "forms": [{"form": "A", "Rh": {"neighbours_A": {"Ir": [2.72, 2.72, 2.72, 2.72, 2.72, 2.72, 2.72, 2.72, 2.73, 2.73, 2.74, 2.74]}, "next_atom_beyond_those_A": 3.84, "Voronoi_volume_A3": 14.3, "from_the_nearest_Ir_site_A": 0.0, "Bader_charge_e": 0.13}, "emptiest_Ir_site_before_it_was_emptied": {"neighbours_A": {"Ir": [2.72, 2.72, 2.72, 2.72, 2.72, 2.72, 2.72, 2.72, 2.72, 2.72, 2.72, 2.72]}, "next_atom_beyond_those_A": 3.84, "Voronoi_volume_A3": 14.2}, "nearest_atom_to_that_site_now_A": 2.67, "Rh_to_that_A": 4.7, "over_the_lowest_form_eV": {"r²SCAN": 0.0}}, {"form": "B", "Rh": {"neighbours_A": {"Ir": [2.72, 2.72, 2.72, 2.72, 2.72, 2.72, 2.72, 2.72, 2.72, 2.72, 2.72, 2.72]}, "next_atom_beyond_those_A": 3.84, "Voronoi_volume_A3": 14.2, "from_the_nearest_Ir_site_A": 0.0, "Bader_charge_e": 0.14}, "emptiest_Ir_site_before_it_was_emptied": {"neighbours_A": {"Ir": [2.72, 2.72, 2.72, 2.72, 2.72, 2.72, 2.72, 2.72, 2.72, 2.72, 2.72, 2.72]}, "next_atom_beyond_those_A": 3.84, "Voronoi_volume_A3": 14.2}, "nearest_atom_to_that_site_now_A": 2.68, "Rh_to_that_A": 6.66, "over_the_lowest_form_eV": {"r²SCAN": 0.02}}, {"form": "C", "Rh": {"neighbours_A": {"Ir": [2.68, 2.68, 2.68, 2.68, 2.7, 2.7, 2.74, 2.74, 2.74, 2.74, 2.77]}, "next_atom_beyond_those_A": 3.77, "Voronoi_volume_A3": 15.3, "from_the_nearest_Ir_site_A": 0.05, "Bader_charge_e": 0.14}, "emptiest_Ir_site_before_it_was_emptied": {"neighbours_A": {"Ir": [2.72, 2.72, 2.72, 2.72, 2.72, 2.72, 2.72, 2.72, 2.72, 2.72, 2.72, 2.72]}, "next_atom_beyond_those_A": 3.84, "Voronoi_volume_A3": 14.2}, "nearest_atom_to_that_site_now_A": 2.67, "Rh_to_that_A": 2.67, "over_the_lowest_form_eV": {"r²SCAN": 0.05}}, {"form": "D", "Rh": {"neighbours_A": {"Ir": [2.7, 2.7, 2.7, 2.71, 2.72, 2.72, 2.72, 2.72, 2.74, 2.74, 2.74, 2.74]}, "next_atom_beyond_those_A": 3.83, "Voronoi_volume_A3": 14.2, "from_the_nearest_Ir_site_A": 0.02, "Bader_charge_e": 0.12}, "emptiest_Ir_site_before_it_was_emptied": {"neighbours_A": {"Ir": [2.72, 2.72, 2.72, 2.72, 2.72, 2.72, 2.72, 2.72, 2.72, 2.72, 2.72, 2.72]}, "next_atom_beyond_those_A": 3.84, "Voronoi_volume_A3": 14.2}, "nearest_atom_to_that_site_now_A": 2.68, "Rh_to_that_A": 3.82, "over_the_lowest_form_eV": {"r²SCAN": 0.05}}, {"form": "E", "Rh": {"neighbours_A": {"Ir": [2.72, 2.72, 2.72, 2.72, 2.72, 2.72, 2.72, 2.72, 2.73, 2.73, 2.73, 2.73]}, "next_atom_beyond_those_A": 3.84, "Voronoi_volume_A3": 14.3, "from_the_nearest_Ir_site_A": 0.0, "Bader_charge_e": 0.14}, "emptiest_Ir_site_before_it_was_emptied": {"neighbours_A": {"Ir": [2.72, 2.72, 2.72, 2.72, 2.72, 2.72, 2.72, 2.72, 2.72, 2.72, 2.72, 2.72]}, "next_atom_beyond_those_A": 3.84, "Voronoi_volume_A3": 14.2}, "nearest_atom_to_that_site_now_A": 2.68, "Rh_to_that_A": 8.16, "over_the_lowest_form_eV": {"r²SCAN": 0.05}}], "lowest_form_over_the_lowest_state_of_Rh_here_eV": {"r²SCAN": 1.66, "PBEsol": 1.9, "RPBE": 1.57}, "main_hops": [{"hop": 1, "between_forms": ["C", "C"], "atoms_that_move_A": [["Rh", 2.61]], "Rh_at_the_top": {"neighbours_A": {"Ir": [2.49, 2.49, 2.49, 2.49, 2.92, 2.92, 2.93, 2.93]}, "next_atom_beyond_those_A": 3.58, "Voronoi_volume_A3": 17.7, "Bader_charge_e": 0.2}, "top_over_its_two_ends_eV": {"r²SCAN": [2.26, 2.26]}, "top_over_the_lowest_form_eV": {"r²SCAN": 2.31}}, {"hop": 2, "between_forms": ["C", "D"], "atoms_that_move_A": [["Ir", 2.63]], "Ir_at_the_top": {"neighbours_A": {"Ir": [2.48, 2.49, 2.49, 2.49, 2.88, 2.9, 2.93], "Rh": [2.91]}, "next_atom_beyond_those_A": 3.58, "Voronoi_volume_A3": 17.7, "Bader_charge_e": 0.08}, "top_over_its_two_ends_eV": {"r²SCAN": [2.62, 2.62]}, "top_over_the_lowest_form_eV": {"r²SCAN": 2.67}}], "lowest_route_in_any_direction": {"hops_in_a_repeat": 7, "repeat_A": 2.72, "highest_hop": 2, "migration_barrier_eV": {"r²SCAN": 2.67, "PBEsol": 2.81, "RPBE": 2.49}}}, {"defect": "Rh as an interstitial, or on a site beside an interstitial Ir atom", "not_calculated": "The learned potential put this defect's forms, and any routes that it found, over 1 eV above another's."}], "structures": {"of": "Rh as an interstitial, or on a site beside an interstitial Ir atom, at the interface, relaxed in r²SCAN", "cell_A": [[9.5154, 2.3545, 0.0], [-6.7967, 7.0634, 0.0], [0.8996, 0.0481, 23.8872]], "interface_at_z_A": 11.94, "symbols": "Si Si Si Si O O O O O O O O Ir Ir Ir Ir Ir Ir Ir Ir Ir Ir Ir Ir Ir O O O O O O O O Si Si Si Si O O O O O O O O Si Si Si Si O O O O O O O O Si Si Si Si O O O O O O O O Si Si Si Si O O O O O O O O Ir Ir Ir Ir Ir Ir Ir Ir Ir Ir Ir Ir Ir Ir Ir Ir Ir Ir Ir Ir Ir Ir Ir Ir Ir Ir Ir Ir Ir Ir Ir Ir Ir Ir Ir Ir Ir Ir Ir Ir Ir Ir Ir Ir Ir Ir Ir Ir Ir Ir Ir Ir Ir Ir Ir Ir Ir Ir Ir Ir Ir Ir Ir Ir Ir Rh", "lowest_form_A": [[6.92, 3.02, 21.11], [3.66, 5.94, 20.97], [1.98, 1.24, 21.06], [-1.11, 5.53, 21.12], [6.95, 1.86, 22.28], [3.87, 4.54, 21.79], [-5.1, 6.9, 21.82], [-1.07, 4.18, 21.99], [-1.36, 6.79, 22.16], [1.69, 2.42, 22.22], [2.85, 6.95, 21.95], [6.92, 4.42, 21.89], [-5.23, 6.78, 23.82], [-0.68, 2.0, 0.01], [-2.09, 4.31, 0.05], [-2.53, 6.75, 23.87], [1.99, 2.03, 0.01], [0.62, 4.4, 0.06], [-0.79, 6.67, 0.04], [4.71, 2.02, 0.02], [4.2, 4.46, 23.78], [2.86, 6.81, 23.87], [7.37, 2.01, 0.01], [6.94, 4.45, 23.86], [4.71, 6.74, 0.04], [-2.13, 7.51, 13.04], [1.98, 5.15, 12.92], [0.36, 0.15, 12.61], [6.76, 5.44, 13.16], [0.7, 7.51, 13.02], [3.6, 2.87, 13.09], [5.35, 7.72, 12.87], [-0.01, 2.75, 12.94], [1.12, 6.17, 13.84], [4.45, 1.74, 13.95], [5.92, 6.66, 13.92], [0.07, 1.34, 13.72], [5.78, 2.63, 14.42], [2.11, 6.58, 15.06], [1.38, 1.49, 14.61], [-2.71, 5.08, 15.01], [-0.15, 5.38, 14.45], [3.82, 1.37, 15.38], [4.68, 5.88, 14.7], [8.35, 3.19, 14.65], [7.0, 2.92, 15.48], [3.42, 5.94, 15.75], [2.3, 1.18, 15.86], [-1.23, 5.19, 15.62], [7.0, 1.65, 16.45], [3.15, 4.43, 16.28], [-4.75, 6.74, 16.32], [-1.02, 3.81, 16.44], [-1.17, 6.43, 16.62], [1.94, 2.22, 17.05], [3.73, 6.86, 17.03], [6.68, 4.25, 16.36], [-0.49, 7.64, 17.44], [2.5, 3.64, 17.55], [4.06, 8.34, 17.55], [7.5, 5.25, 17.33], [-1.68, 8.25, 18.34], [1.28, 4.5, 18.18], [2.77, 9.17, 18.04], [6.43, 6.1, 18.19], [0.73, 7.08, 18.33], [3.63, 3.35, 18.65], [-4.43, 5.93, 18.77], [-1.08, 2.08, 18.34], [1.26, 5.8, 19.15], [4.43, 2.18, 19.42], [-3.52, 4.76, 19.39], [9.19, 3.26, 19.11], [5.62, 2.9, 20.2], [2.8, 5.96, 19.61], [0.98, 1.52, 19.83], [-2.21, 5.49, 19.96], [0.34, 5.66, 20.45], [3.47, 1.4, 20.46], [5.17, 6.4, 20.56], [8.22, 2.67, 20.23], [-4.83, 5.98, 2.13], [0.61, 1.24, 2.19], [-0.75, 3.6, 2.2], [-2.13, 5.94, 2.2], [3.32, 1.26, 2.13], [1.98, 3.61, 2.18], [0.6, 5.98, 2.12], [-0.76, 8.32, 2.22], [4.67, 3.62, 2.11], [3.31, 5.96, 2.15], [1.97, 8.33, 2.11], [7.4, 3.61, 2.12], [6.02, 5.94, 2.17], [-3.51, 5.19, 4.38], [-4.87, 7.52, 4.37], [0.58, 2.82, 4.4], [-0.78, 5.17, 4.38], [-2.14, 7.53, 4.4], [3.3, 2.81, 4.36], [1.94, 5.18, 4.37], [0.58, 7.53, 4.37], [6.01, 2.82, 4.38], [4.65, 5.17, 4.38], [3.29, 7.52, 4.38], [8.73, 2.82, 4.36], [-2.15, 2.82, 4.36], [-2.16, 4.39, 6.6], [-3.52, 6.75, 6.62], [1.92, 2.04, 6.62], [0.55, 4.4, 6.6], [-0.81, 6.75, 6.58], [4.63, 2.05, 6.6], [3.28, 4.4, 6.6], [1.89, 6.76, 6.58], [7.34, 2.06, 6.61], [5.98, 4.4, 6.58], [4.63, 6.75, 6.6], [-6.25, 6.75, 6.58], [-0.81, 2.05, 6.62], [-0.84, 3.61, 8.83], [-2.19, 5.98, 8.83], [3.24, 1.25, 8.88], [1.88, 3.6, 8.87], [0.52, 5.98, 8.82], [-0.84, 8.31, 8.85], [4.6, 3.6, 8.78], [3.2, 5.97, 8.79], [1.86, 8.32, 8.79], [7.33, 3.63, 8.84], [5.96, 5.99, 8.8], [-4.92, 5.98, 8.77], [0.53, 1.28, 8.78], [0.45, 2.86, 11.01], [-0.87, 5.2, 10.94], [-2.18, 7.54, 11.04], [3.25, 2.81, 11.03], [1.89, 5.18, 10.98], [0.53, 7.55, 11.04], [5.98, 2.88, 10.98], [4.57, 5.21, 10.9], [3.24, 7.51, 10.89], [8.67, 2.82, 10.94], [-2.25, 2.9, 11.03], [-3.6, 5.23, 10.96], [1.82, 0.51, 10.97], [5.16, 4.19, 13.03]], "top_of_the_easiest_route_A": [[6.92, 3.02, 21.11], [3.66, 5.94, 20.97], [1.98, 1.24, 21.06], [-1.11, 5.53, 21.12], [6.95, 1.86, 22.28], [3.87, 4.54, 21.79], [-5.1, 6.9, 21.82], [-1.07, 4.18, 21.99], [-1.36, 6.79, 22.16], [1.69, 2.42, 22.22], [2.85, 6.95, 21.95], [6.92, 4.42, 21.89], [-5.23, 6.78, 23.82], [-0.68, 2.0, 0.01], [-2.09, 4.31, 0.05], [-2.53, 6.75, 23.87], [1.99, 2.03, 0.01], [0.62, 4.4, 0.06], [-0.79, 6.67, 0.04], [4.71, 2.02, 0.02], [4.2, 4.46, 23.78], [2.86, 6.81, 23.87], [7.37, 2.01, 0.01], [6.94, 4.45, 23.86], [4.71, 6.74, 0.04], [-2.04, 7.59, 13.1], [1.96, 5.07, 13.0], [-0.24, 0.35, 12.93], [5.24, 5.44, 12.93], [0.73, 7.41, 13.01], [3.12, 2.5, 12.96], [4.27, 7.9, 13.01], [-1.42, 2.71, 13.14], [0.98, 6.05, 13.86], [4.25, 1.82, 13.93], [5.14, 6.76, 13.86], [-0.72, 1.56, 13.98], [5.4, 2.83, 14.45], [1.73, 6.44, 15.23], [0.75, 1.84, 14.75], [-3.0, 5.08, 14.4], [-0.38, 5.26, 14.27], [3.39, 1.43, 15.26], [4.39, 6.18, 15.15], [7.94, 3.14, 15.08], [6.47, 2.86, 15.67], [3.07, 6.01, 16.02], [1.88, 1.29, 15.83], [-1.64, 5.06, 15.28], [6.49, 1.43, 16.37], [2.93, 4.48, 16.51], [-5.14, 6.8, 16.18], [-1.57, 3.63, 16.08], [-1.56, 6.2, 16.45], [1.74, 2.19, 17.13], [3.27, 7.0, 17.26], [6.25, 4.04, 16.76], [-0.8, 7.32, 17.35], [2.38, 3.55, 17.71], [3.84, 8.46, 17.56], [7.22, 5.22, 17.33], [-1.85, 7.95, 18.41], [1.17, 4.29, 18.47], [2.63, 9.38, 18.06], [6.27, 6.23, 18.14], [0.51, 6.77, 18.12], [3.62, 3.17, 18.66], [-4.51, 6.06, 18.68], [-1.17, 2.31, 18.35], [1.2, 5.74, 19.17], [4.44, 2.02, 19.43], [-3.6, 4.88, 19.34], [9.14, 3.49, 19.12], [5.68, 2.76, 20.14], [2.74, 5.93, 19.63], [1.0, 1.62, 19.83], [-2.23, 5.49, 19.96], [0.33, 5.79, 20.51], [3.5, 1.34, 20.55], [5.12, 6.49, 20.52], [8.26, 2.82, 20.27], [-4.79, 5.96, 2.13], [0.66, 1.22, 2.19], [-0.71, 3.58, 2.2], [-2.08, 5.92, 2.21], [3.36, 1.25, 2.14], [2.03, 3.6, 2.18], [0.65, 5.96, 2.13], [-0.7, 8.29, 2.23], [4.71, 3.6, 2.12], [3.36, 5.95, 2.15], [2.02, 8.32, 2.11], [7.45, 3.6, 2.11], [6.07, 5.93, 2.17], [-3.4, 5.15, 4.38], [-4.76, 7.49, 4.37], [0.69, 2.79, 4.39], [-0.68, 5.14, 4.38], [-2.03, 7.5, 4.4], [3.4, 2.79, 4.37], [2.05, 5.15, 4.38], [0.69, 7.5, 4.37], [6.12, 2.79, 4.38], [4.75, 5.13, 4.38], [3.4, 7.48, 4.39], [8.84, 2.79, 4.37], [-2.05, 2.79, 4.36], [-2.01, 4.34, 6.6], [-3.36, 6.7, 6.61], [2.08, 2.0, 6.6], [0.71, 4.36, 6.61], [-0.65, 6.72, 6.62], [4.8, 2.01, 6.58], [3.43, 4.35, 6.62], [2.06, 6.7, 6.61], [7.5, 2.0, 6.61], [6.14, 4.36, 6.59], [4.78, 6.69, 6.58], [-6.09, 6.7, 6.59], [-0.66, 2.0, 6.6], [-0.62, 3.56, 8.8], [-1.96, 5.94, 8.8], [3.51, 1.25, 8.78], [2.11, 3.59, 8.83], [0.76, 5.93, 8.84], [-0.61, 8.26, 8.86], [4.82, 3.58, 8.84], [3.46, 5.91, 8.89], [2.09, 8.25, 8.86], [7.54, 3.57, 8.82], [6.19, 5.9, 8.83], [-4.71, 5.88, 8.76], [0.73, 1.2, 8.76], [0.77, 2.75, 10.93], [-0.62, 5.11, 10.95], [-1.95, 7.49, 11.07], [3.48, 2.79, 10.99], [2.1, 5.12, 11.04], [0.74, 7.48, 11.05], [6.2, 2.79, 10.96], [4.9, 5.15, 11.03], [3.55, 7.51, 11.02], [8.9, 2.76, 10.96], [-1.89, 2.77, 11.09], [-3.27, 5.15, 10.91], [2.16, 0.4, 10.79], [1.73, 0.72, 13.07]]}, "notes_on_the_results": {"doubts": ["For Rh as an interstitial, or on a site beside an interstitial Ir atom, at the interface: the host can rebuild around it into a structure that is 0.10 eV lower in r²SCAN, at the relaxations' settings. That was set aside, so its forms here are only metastable, and a route through rebuilt ones might have a lower top.", "For Rh as an interstitial, or on a site beside an interstitial Ir atom, at the interface: the final single point at its highest point along [-101] is magnetic, which lowers it by 0.13 eV in r²SCAN, and it wasn't relaxed in that state.", "For Rh as an interstitial, or on a site beside an interstitial Ir atom, at the interface: the final single point at its highest point along [1-21] is magnetic, which lowers it by 0.13 eV in r²SCAN, and it wasn't relaxed in that state.", "The activation energy in the easiest direction may be too high, as a route that might be lower wasn't finished.", "The activation energy along [-101] may be too high, as a route that might be lower wasn't finished.", "The activation energy along [1-21] may be too high, as a route that might be lower wasn't finished."]}, "run_times": ["search for forms and paths on the learned potential PET-MAD, 42 runs (107 to 147 atoms): 2 to 5,453 s each on 8 vCPUs (AMD EPYC, AMD EPYC 9755, Intel Xeon).", "search for forms and paths on the learned potential PET-MAD, 3 runs (145 to 147 atoms): 85 to 7,284 s each on 16 vCPUs (Intel Xeon, Intel Xeon 6975P-C).", "force constants on the learned potential PET-MAD, from which DFT's optimiser starts, 41 runs (145 to 147 atoms): 50 to 315 s each on 8 vCPUs (AMD EPYC, AMD EPYC 9755, Intel Xeon).", "r²SCAN relaxations of forms, paths and saddles in the DFT code, 51 runs (145 to 147 atoms): 14 to 634 s each on one H100.", "r²SCAN single point, with a search for lower electronic states, in the DFT code, 22 runs (107 to 147 atoms): 42 to 88 s each on one H100.", "PBEsol stresses of the perfect crystal, for its lattice, in the DFT code (1 atoms): 5 s on 16 vCPUs (AMD EPYC).", "PBEsol single point, with a search for lower electronic states, in the DFT code, 10 runs (107 to 147 atoms): 23 to 33 s each on one H100.", "RPBE stresses of the perfect crystal, for its lattice, in the DFT code (1 atoms): 5 s on 16 vCPUs (AMD EPYC).", "RPBE single point, with a search for lower electronic states, in the DFT code, 10 runs (107 to 147 atoms): 24 to 35 s each on one H100.", "r²SCAN single point, with a search for lower electronic states, in the DFT code, 2 runs (108 to 146 atoms): 48 to 49 s each on one H200.", "PBEsol single point, with a search for lower electronic states, in the DFT code, 2 runs (108 to 146 atoms): 22 s each on one H200.", "RPBE single point, with a search for lower electronic states, in the DFT code, 2 runs (108 to 146 atoms): 22 to 29 s each on one H200.", "r²SCAN relaxations of forms, paths and saddles in the DFT code, 10 runs (107 to 108 atoms): 342 to 1,421 s each on 8 vCPUs (AMD EPYC 9755)."]}